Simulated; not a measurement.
{"formula": "CaCO3", "space_group": "P321", "property": "infrared spectrum", "method": {"name": "r²SCAN, from the harmonic vibrations at Γ and the Born charges", "program": "dft", "known_error": "In our tests of r²SCAN on 200 measured infrared and Raman lines of 41 crystals, half of the frequencies were within 1.6% and nine in ten within 7%, soft ones worst, but no intensity was compared with a measurement."}, "notes": ["By symmetry, the optical modes are 6A1, seen in Raman spectra alone; 8A2, seen in infrared spectra alone; and 14E, seen in both Raman and infrared spectra.", "Only a few kinds of bond are examined in naming a mode's motion, so it may also stretch others.", "The lines are at their harmonic, transverse frequencies. Stability away from Γ wasn't calculated. Intensities are areas, averaged over directions and for a mole of the formula as it's written. A relative one has the largest as 100, and is null where symmetry forbids the line. Brackets give the direction of the field that is absorbed. Only the main shares of the kinetic energy are given.", "The remaining notes are on the crystal's structure and ground state.", "The gap in r²SCAN is typically 20 to 30% too narrow, by our tests."], "structure": {"cell": {"a": 4.978, "c": 8.618}, "sites": [["Ca", "1a", 0, 0, 0], ["Ca", "2d", "1/3", "2/3", 0.3347], ["C", "1b", 0, 0, 0.5], ["C", "2d", "1/3", "2/3", 0.8296], ["O", "3f", 0.7417, 0, 0.5], ["O", "6g", 0.077, 0.4063, 0.8297]], "relaxed_in": "r²SCAN", "starting_structure": "a calculated one from the Materials Project"}, "values": {"infrared_active_lines": 22, "strongest_line_cm-1": 1410, "its_intensity_km_per_mol": 2624, "total_intensity_km_per_mol": 3790, "highest_polar_longitudinal_frequency_cm-1": 1560, "lines": [{"frequency_cm-1": 73, "symmetry": "E (⊥ c)", "relative_intensity": 0, "raman_active": true, "kinetic_energy": "O 73%, Ca 18%"}, {"frequency_cm-1": 95, "symmetry": "A2 (∥ c)", "relative_intensity": 2, "raman_active": false, "kinetic_energy": "O 80%, Ca 18%", "motion": "turns CO₃ groups"}, {"frequency_cm-1": 117, "symmetry": "E (⊥ c)", "relative_intensity": 0, "raman_active": true, "kinetic_energy": "O 62%, Ca 30%"}, {"frequency_cm-1": 158, "symmetry": "E (⊥ c)", "relative_intensity": 3, "raman_active": true, "kinetic_energy": "O 76%, Ca 15%"}, {"frequency_cm-1": 162, "symmetry": "A2 (∥ c)", "relative_intensity": 0, "raman_active": false, "kinetic_energy": "O 89%"}, {"frequency_cm-1": 162, "symmetry": "A1", "relative_intensity": null, "raman_active": true, "kinetic_energy": "O 93%", "motion": "turns CO₃ groups"}, {"frequency_cm-1": 182, "symmetry": "E (⊥ c)", "relative_intensity": 0, "raman_active": true, "kinetic_energy": "O 56%, Ca 39%"}, {"frequency_cm-1": 203, "symmetry": "E (⊥ c)", "relative_intensity": 2, "raman_active": true, "kinetic_energy": "Ca 65%, O 34%"}, {"frequency_cm-1": 228, "symmetry": "A1", "relative_intensity": null, "raman_active": true, "kinetic_energy": "Ca 57%, O 37%"}, {"frequency_cm-1": 228, "symmetry": "A2 (∥ c)", "relative_intensity": 0, "raman_active": false, "kinetic_energy": "Ca 54%, O 42%"}, {"frequency_cm-1": 270, "symmetry": "E (⊥ c)", "relative_intensity": 3, "raman_active": true, "kinetic_energy": "O 59%, Ca 36%"}, {"frequency_cm-1": 296, "symmetry": "E (⊥ c)", "relative_intensity": 5, "raman_active": true, "kinetic_energy": "O 67%, Ca 28%"}, {"frequency_cm-1": 306, "symmetry": "A2 (∥ c)", "relative_intensity": 7, "raman_active": false, "kinetic_energy": "O 51%, Ca 42%"}, {"frequency_cm-1": 310, "symmetry": "E (⊥ c)", "relative_intensity": 7, "raman_active": true, "kinetic_energy": "O 69%, Ca 27%", "motion": "turns CO₃ groups"}, {"frequency_cm-1": 363, "symmetry": "A2 (∥ c)", "relative_intensity": 0, "raman_active": false, "kinetic_energy": "O 45%, Ca 43%"}, {"frequency_cm-1": 364, "symmetry": "A1", "relative_intensity": null, "raman_active": true, "kinetic_energy": "O 45%, Ca 43%"}, {"frequency_cm-1": 707, "symmetry": "E (⊥ c)", "relative_intensity": 0, "raman_active": true, "kinetic_energy": "O 92%", "motion": "bends CO₃ groups"}, {"frequency_cm-1": 709, "symmetry": "E (⊥ c)", "relative_intensity": 0, "raman_active": true, "kinetic_energy": "O 92%", "motion": "bends CO₃ groups"}, {"frequency_cm-1": 710, "symmetry": "E (⊥ c)", "relative_intensity": 0, "raman_active": true, "kinetic_energy": "O 92%", "motion": "bends CO₃ groups"}, {"frequency_cm-1": 860, "symmetry": "A2 (∥ c)", "relative_intensity": 3, "raman_active": false, "kinetic_energy": "C 79%, O 21%", "motion": "bends CO₃ groups"}, {"frequency_cm-1": 868, "symmetry": "A2 (∥ c)", "relative_intensity": 0, "raman_active": false, "kinetic_energy": "C 76%, O 24%", "motion": "bends CO₃ groups"}, {"frequency_cm-1": 869, "symmetry": "A1", "relative_intensity": null, "raman_active": true, "kinetic_energy": "C 76%, O 24%", "motion": "bends CO₃ groups"}, {"frequency_cm-1": 1093, "symmetry": "A2 (∥ c)", "relative_intensity": 0, "raman_active": false, "kinetic_energy": "O 100%", "motion": "stretches C–O symmetrically"}, {"frequency_cm-1": 1093, "symmetry": "A1", "relative_intensity": null, "raman_active": true, "kinetic_energy": "O 100%", "motion": "stretches C–O symmetrically"}, {"frequency_cm-1": 1096, "symmetry": "A1", "relative_intensity": null, "raman_active": true, "kinetic_energy": "O 100%", "motion": "stretches C–O symmetrically"}, {"frequency_cm-1": 1410, "symmetry": "E (⊥ c)", "relative_intensity": 100, "raman_active": true, "kinetic_energy": "C 73%, O 26%", "motion": "stretches C–O antisymmetrically"}, {"frequency_cm-1": 1432, "symmetry": "E (⊥ c)", "relative_intensity": 8, "raman_active": true, "kinetic_energy": "C 74%, O 26%", "motion": "stretches C–O antisymmetrically"}, {"frequency_cm-1": 1441, "symmetry": "E (⊥ c)", "relative_intensity": 2, "raman_active": true, "kinetic_energy": "C 74%, O 26%", "motion": "stretches C–O antisymmetrically"}]}, "ground_state": {"method": "r²SCAN", "program": "dft", "energy_above_hull_meV_per_atom": 8, "magnetic_order": "none"}, "notes_on_the_results": {"notes": ["The Born charges, as means over directions and each element's atoms, are 2.45 for Ca, 2.25 for C and −1.57 for O. A line's dipole needn't follow from the mean Born charges, since their principal values run from 0.28 to 3.24 for C and from −2.58 to −0.80 for O.", "The remaining notes are on the crystal's structure and ground state.", "The crystal's relaxation began in space group C2 with 15 atoms in the primitive cell, and ended within 0.03 Å of the higher symmetry of space group P321.", "The crystal lies 8 meV per atom above another structure of this formula, a measured one (COD 9000965) in space group R-3c."]}, "run_times": {"this_property": ["r²SCAN DFPT Γ-point phonons, permittivity and Born charges with their ground state (15 atoms, 48 k-points, further k-points of its own for the field's response): 29 s on 16 vCPUs (AMD EPYC)."]}}